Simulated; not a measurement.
{"formula": "C12H14MnN4O14", "space_group": "P-1", "property": "magnetic ordering temperature, exchange couplings and magnons", "method": {"name": "r²SCAN+U+rVV10 (U = 1.7 eV on Mn) fit to collinear orders' energies, with a classical Monte Carlo", "program": "The DFT code and UppASD 6.0.2", "known_error": "On oxides and fluorides with a U it was mostly too low, and came within a quarter of the measured ordering temperature for 7 of 9 in our first test but only 1 of 11 in a second, where it gave 0.1 to 2 times the measured one, and it was far too high for a ferromagnetic iodide."}, "notes": ["These values belong to the calculated collinear order, which may well not be the real one, and another order would have others.", "The couplings are from the energies of collinear orders, with the relaxed crystal held. 14 runs were made, in cells of up to 90 atoms. The k-meshes have 24 to 32 points.", "The Curie–Weiss temperature is much rougher than an ordering temperature, and can have the wrong sign where couplings compete.", "With the same couplings, quantum spins S would have mean-field and Curie–Weiss temperatures (S + 1)/S times as large as these classical ones.", "With a U the couplings and magnons may still be too strong. Classical spins order too low, which can hide that in the temperature.", "The remaining notes are on the crystal's structure and ground state.", "In our tests on oxides, the gap in r²SCAN with a U missed measured ones by 0.5 eV on average, and was about as often too wide as too narrow.", "r²SCAN+U+rVV10 can choose the wrong magnetic order, or give one to a crystal that really has none."], "caution": "Some of these results are doubtful; see the notes after them.", "values": {"curie_temperature_K": null}, "structure": {"cell": {"a": 7.305, "b": 7.746, "c": 8.346, "alpha": 63.85, "beta": 80.07, "gamma": 88.87}, "sites": [["Mn", "1a", 0, 0, 0], ["C", "2i", 0.1123, 0.3106, 0.099], ["C", "2i", 0.2795, 0.3616, 0.9478], ["C", "2i", 0.3596, 0.5474, 0.8618], ["C", "2i", 0.4147, 0.5406, 0.3322], ["C", "2i", 0.5055, 0.2753, 0.7576], ["C", "2i", 0.4887, 0.4047, 0.2776], ["O", "2i", -0.0023, 0.266, 0.7514], ["O", "2i", 0.0046, 0.8234, 0.8668], ["O", "2i", 0.101, 0.4135, 0.1811], ["O", "2i", 0.1525, 0.7685, 0.5054], ["O", "2i", 0.29, 0.0497, 0.9742], ["O", "2i", 0.2903, 0.1599, 0.5052], ["O", "2i", 0.4382, 0.1132, 0.2803], ["N", "2i", 0.3553, 0.2273, 0.8943], ["N", "2i", 0.4007, 0.2129, 0.3614], ["H", "2i", 0.0563, 0.7503, 0.3428], ["H", "2i", 0.0596, 0.6287, 0.2299], ["H", "2i", 0.0651, 0.7077, 0.6218], ["H", "2i", 0.186, 0.8951, 0.4919], ["H", "2i", 0.3, 0.6534, 0.9035], ["H", "2i", 0.2955, 0.5054, 0.4404], ["H", "2i", 0.4457, 0.8424, 0.2706]], "relaxed_in": "r²SCAN+U+rVV10 (U = 1.7 eV on Mn)", "starting_structure": "a measured one from the Crystallography Open Database"}, "ground_state": {"method": "r²SCAN+U+rVV10", "program": "dft", "energy_above_hull_meV_per_atom": 381, "magnetic_order": "ferromagnetic", "kind_of_order_is_decided_in_this_method": false}, "notes_on_the_results": {"notes": ["The fit is too poor for any of the figures below to be given as a value. Such a misfit comes from couplings of more than two spins, from orbitals that are filled differently in different orders, or from longer couplings than could be fitted.", "They are fitted to E = −Σ J e·e over pairs of unit vectors, so a positive J favours parallel spins. There are 4 couplings, out to 8.5 Å, which take in those of longer bonds. Of the couplings, 1 is too small to tell from none, and taken as none. The fit misses the energies by 0.03 meV per spin, where those energies span 0.29 meV per spin. The spins are Mn 5.0 μB, by the orders' net moments.", "The chief couplings in meV, each with the first atom's number of such neighbours: Mn–Mn −0.05 (2 at 7.30 Å), −0.05 (2 at 7.75 Å), −0.03 (2 at 8.52 Å).", "All of one atom's couplings add up to: Mn −0.26 meV.", "Cooled in UppASD, the model ends in another collinear order, 0.26 meV per spin below this order. In that state the Mn–Mn pairs at 7.30 Å that are parallel in this order have a mean cosine of −1.00, and the Mn–Mn pairs at 7.75 Å that are parallel in this order have a mean cosine of −1.00.", "In a classical Monte Carlo (UppASD) the cooled state orders at 0.73 K, against 1.0 K in mean field. That state isn't the collinear order that was calculated. The Curie–Weiss temperature is −1.0 K for these classical spins.", "The remaining notes are on the crystal's structure and ground state.", "Its volume ends 7% smaller than in the measured structure from which it began. The calculation leaves out thermal and zero-point expansion.", "The magnetic order is undecided, since the lowest states are too close to rank with confidence. The spins lie 7.3 Å or more apart and hardly couple, so they would be paramagnetic at all but the lowest temperatures."]}, "run_times": {"this_property": ["r²SCAN+U+rVV10 single point, 14 runs (90 atoms, spin-polarised): from 19 s to 59 s (both of those: 30 k-points) on 16 vCPUs, summing to 9.5 min.", "UppASD, classical Heisenberg Monte Carlo temperature scan with the model's ground state (1 spin and 3 couplings per cell, supercells of some thousands of spins): 35 s on 16 vCPUs (AMD EPYC).", "Together these used 2.7 vCPU-hours."]}}